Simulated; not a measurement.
{"material": "P6₃/mmc Os(0001) on P2₁/m MoTe₂(001)", "family": "joints between two conductors", "design": {"substrate": "MoTe2 P2_1/m", "film": "Os", "fit": 1}, "method": "One abrupt interface between two stoichiometric slabs in vacuum, at 0 K, with the film strained to the substrate. Indices are on the axes of each space group's standard setting. Each crystal was relaxed beforehand in r²SCAN+rVV10 in VASP. The learned potential PET-MAD ranked its faces and endings, and with D3 chose the arrangement, and but for magnetic metals and some other magnets set the film's thinning and inner displacements and each slab's far face, which DFT holds as they are. r²SCAN+rVV10 in our DFT code (PAW, 480 eV, dipole correction) relaxed up to 6 Å on each side of the interface, and the same atoms of each slab alone, for up to three pairs of endings. The values are those of the pair with the highest work of separation less the cost of its two cuts, which is the potential's less what the bare slabs gain in DFT.", "check_against_measurements": {"summary": "The works were compared with published values for 30 pairs. The 6 pairs of solid elements, whose values rest on estimated surface energies, were 0.27 J/m² off (root mean square), but the 24 of a metal on a carbide, nitride or boride, mostly measured as liquid drops and then raised by 28% (the median by which the solid metals' calculated surface energies exceed their liquids' measured surface tensions), were 1.3 J/m² too high on average, and their differences hardly beat predicting none (1.15 against 1.26 J/m²). The work functions of 41 faces, nearly all of elements, were 0.31 eV off, and 0.11 eV too low on average. Works between other compounds, and the distance, are unchecked. About a fifth of the library was added after this comparison: most of its magnets, ordered alloys and semimetals, every crystal of over 24 atoms, and those with Pr, Nd or a noble gas.", "properties": {"work of separation": {"bar": "missed, with an error in a change of 1.18 J/m², against a bar of 0.45 and 1.44 for predicting no change", "least_change_taken_as_resolved": "1.45 J/m²"}, "contact potential": {"bar": "missed, with an error in a change of 0.41 eV, against a bar of 0.30 and 0.82 for predicting no change", "least_change_taken_as_resolved": "0.45 eV"}}}, "warnings": ["Nothing tests how far the two crystals would react in time, or whether this interface could be grown. Other faces, endings or oxygen contents can give very different values."], "caution": "Some of these results are doubtful; see the notes after them.", "substrate": {"formula": "MoTe2", "space_group": "P2_1/m", "lattice_lengths_A": [6.331, 3.497, 14.167], "face": "(001)", "cells_in_the_ending": 1, "outer_planes_before_relaxing": "Te, Te at 0.6 Å, Mo₂ at 2.1 Å", "on_the_relaxed_bare_face": "each element's outermost atom lies at a depth of 0.0 Å for Te and 1.9 Å for Mo", "bare_work_function_eV": 4.74}, "film": {"formula": "Os", "space_group": "P6_3/mmc", "lattice_lengths_A": [2.728, 2.728, 4.315], "face": "(0001)", "cells_in_the_ending": 1, "outer_planes_before_relaxing": "Os, Os at 2.2 Å", "note": "The lattice lengths are the unstrained crystal's, and the bare levels the strained film's.", "bare_work_function_eV": 5.49}, "fit": "7 cells of Os(0001) on 2 of MoTe₂(001), with [1-540] along [010], in 44.3 Å² and 66 atoms; the film is strained by +1.3% and −3.1% in the plane and +0.6% along its normal", "values": {"work_of_separation_J_per_m2": 1.61, "shortest_distance_across_A": 2.67, "contact_potential_eV": 0.75}, "standard_errors": {"contact_potential_eV": 0.02, "shortest_distance_across_A": 0.01}, "definitions": {"work_of_separation_J_per_m2": "The energy to part the interface into two relaxed slabs, with the film still strained.", "shortest_distance_across_A": "The shortest distance between an atom of the substrate and one of the film.", "contact_potential_eV": "The film's work function less the substrate's, on the bare faces that join.", "standard_errors": "Rough allowances for tied endings, a field in a slab, charge in r²SCAN's bands or a semimetal's gap on the k-mesh. They aren't statistical, and leave out the method's own error."}, "search": ["the learned potential PET-MAD, with D3's dispersion, relaxed 32 placings of 2 pairs of endings, and has a work of separation of 1.61 J/m² for this one", "MoTe₂ ends, before relaxing and in one cell of its face, in Te, Te at 0.6 Å, Mo₂ at 2.1 Å", "Os ends, before relaxing and in one cell of its face, in Os, Os at 2.2 Å"], "other_endings": ["in the same DFT with MoTe₂ ending in another arrangement of the same planes, which ranks 0.00 J/m² behind: contact potential +0.72 eV and work of separation 1.61 J/m², with a bare work function of 4.77 eV for MoTe₂ and Os–Te nearest across (its joined cell's furthest atom, of Te, moved 0.45 Å)", "another pair of endings ties with the first, in this ranking or in the potential's alone, so its values could have come first"], "bonding": "shortest distance across 2.67 Å (Os–Te, the film's atom first); contacts within 1.17 times their covalent radii and 0.7 Å of both atoms' shortest: Os–Te 18.1 per nm² at 2.67–3.15 Å", "structure": {"cell_A": [[-6.995, 0.0, 0.0], [-3.497, -6.331, 0.0], [0.0, 0.0, 38.4]], "symbols": "Te Te Mo Mo Te Te Te Te Mo Mo Te Te Te Te Mo Mo Te Te Te Te Mo Mo Te Te Os Os Os Os Os Os Os Os Os Os Os Os Os Os Os Os Os Os Os Os Os Os Os Os Os Os Os Os Os Os Os Os Os Os Os Os Os Os Os Os Os Os", "substrate_atoms": 24, "positions_from_the_learned_potential_A": [[-4.37, -2.7, 7.14], [-6.12, -5.89, 7.72], [-6.12, -2.03, 9.09], [-4.37, -4.32, 9.29], [-4.38, -0.47, 10.64], [-6.12, -3.66, 11.24], [-9.62, -6.14, 14.1], [-4.4, -3.0, 14.75], [-4.47, -0.52, 16.12], [-6.25, -4.53, 16.26], [-6.24, -2.09, 17.67], [-4.33, -5.15, 18.05], [-7.87, -2.7, 7.14], [-9.62, -5.89, 7.72], [-2.62, -2.03, 9.09], [-7.87, -4.32, 9.29], [-0.88, -0.47, 10.64], [-2.62, -3.66, 11.24], [-6.17, -6.2, 14.17], [-7.84, -2.95, 14.64], [-0.83, -0.49, 16.04], [-2.49, -4.47, 16.21], [-2.61, -1.97, 17.64], [-7.89, -5.23, 18.27], [-7.23, -3.69, 31.26], [-6.75, -2.2, 29.16], [-7.25, -3.7, 26.97], [-6.76, -2.2, 24.81], [-7.25, -3.69, 22.61], [-6.75, -2.2, 20.45], [-3.24, -0.07, 31.26], [-6.26, -4.91, 29.16], [-3.25, -0.09, 26.97], [-6.26, -4.92, 24.81], [-3.25, -0.1, 22.6], [-6.26, -4.91, 20.54], [-4.74, -4.59, 31.26], [-4.26, -3.1, 29.16], [-4.75, -4.61, 26.97], [-4.26, -3.11, 24.81], [-4.75, -4.61, 22.63], [-4.27, -3.12, 20.55], [-0.74, -0.98, 31.26], [-3.76, -5.82, 29.16], [-0.75, -0.99, 26.97], [-3.76, -5.83, 24.8], [-0.76, -1.01, 22.59], [-3.78, -5.82, 20.53], [-9.23, -5.5, 31.26], [-8.75, -4.01, 29.16], [-9.25, -5.51, 26.97], [-8.76, -4.01, 24.81], [-9.24, -5.53, 22.62], [-8.78, -4.01, 20.54], [-5.24, -1.88, 31.26], [-4.76, -0.39, 29.16], [-5.25, -1.89, 26.97], [-4.76, -0.4, 24.81], [-5.26, -1.9, 22.61], [-4.77, -0.42, 20.52], [-2.74, -2.79, 31.26], [-2.26, -1.29, 29.16], [-2.75, -2.8, 26.97], [-2.26, -1.3, 24.81], [-2.76, -2.79, 22.62], [-2.29, -1.36, 20.46]], "relaxed_positions_A": [[-4.37, -2.7, 7.14], [-6.12, -5.89, 7.72], [-6.12, -2.03, 9.09], [-4.37, -4.32, 9.29], [-4.38, -0.47, 10.64], [-6.12, -3.66, 11.24], [-9.58, -6.14, 14.21], [-4.38, -3.01, 14.88], [-4.39, -0.52, 16.22], [-6.33, -4.47, 16.33], [-6.26, -2.06, 17.73], [-4.33, -5.01, 18.11], [-7.87, -2.7, 7.14], [-9.62, -5.89, 7.72], [-2.62, -2.03, 9.09], [-7.87, -4.32, 9.29], [-0.88, -0.47, 10.64], [-2.62, -3.66, 11.24], [-6.18, -6.16, 14.22], [-7.85, -2.88, 14.7], [-0.87, -0.41, 16.1], [-2.42, -4.44, 16.3], [-2.57, -1.94, 17.76], [-7.9, -5.23, 18.35], [-7.25, -3.75, 31.3], [-6.77, -2.26, 29.2], [-7.26, -3.77, 27.01], [-6.76, -2.25, 24.81], [-7.25, -3.74, 22.65], [-6.74, -2.24, 20.51], [-3.25, -0.14, 31.3], [-6.27, -4.97, 29.2], [-3.27, -0.15, 27.01], [-6.27, -4.97, 24.81], [-3.25, -0.15, 22.65], [-6.27, -4.97, 20.59], [-4.75, -4.66, 31.3], [-4.27, -3.16, 29.2], [-4.76, -4.67, 27.01], [-4.27, -3.16, 24.82], [-4.76, -4.66, 22.67], [-4.28, -3.17, 20.59], [-0.75, -1.04, 31.3], [-3.77, -5.88, 29.2], [-0.77, -1.05, 27.01], [-3.77, -5.88, 24.81], [-0.77, -1.06, 22.65], [-3.79, -5.87, 20.58], [-9.25, -5.56, 31.3], [-8.77, -4.07, 29.2], [-9.26, -5.57, 27.01], [-8.76, -4.06, 24.81], [-9.26, -5.58, 22.67], [-8.77, -4.06, 20.61], [-5.25, -1.94, 31.3], [-4.77, -0.45, 29.2], [-5.26, -1.96, 27.01], [-4.76, -0.45, 24.81], [-5.26, -1.95, 22.66], [-4.77, -0.45, 20.59], [-2.75, -2.85, 31.3], [-2.27, -1.36, 29.2], [-2.77, -2.86, 27.01], [-2.27, -1.35, 24.81], [-2.76, -2.85, 22.66], [-2.29, -1.4, 20.51]], "largest_force_eV_per_A": 0.076}, "notes_on_the_results": {"warnings": ["MoTe₂ has few states at its Fermi level, which its faces, strain or doping can therefore move, and it's calculated without spin–orbit coupling."]}, "run_times": ["structure search with the learned potential PET-MAD and D3 (66 atoms): 120 s on 16 vCPUs (AMD EPYC).", "r²SCAN+rVV10 relaxation of a slab in our DFT code, 5 runs (24 to 66 atoms): 35 to 402 s each on 16 vCPUs (AMD EPYC, Intel Xeon).", "r²SCAN+rVV10 single point of a slab in our DFT code, 2 runs (66 atoms): 193 to 196 s each on 60 vCPUs (AMD EPYC, Intel Xeon).", "r²SCAN+rVV10 single point of a slab in our DFT code, 3 runs (24 to 42 atoms): 74 to 118 s each on 16 vCPUs (AMD EPYC)."]}